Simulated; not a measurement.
{"formula": "Na6SrCl8", "space_group": "Fm-3m", "property": "spin–orbit splittings at the band edges", "method": {"name": "r²SCAN with spin–orbit coupling", "program": "dft", "known_error": "In our tests on 11 semiconductors with no atom heavier than tellurium, r²SCAN's split-off energies were typically 5% under the measured ones (in Carrier and Wei, arXiv:cond-mat/0403409), while its gaps are usually too narrow, and its spin splittings have had only one test against measurement (Sakano et al., arXiv:1205.3005)."}, "notes": ["The bands, and so the gap, were made self-consistent with spin–orbit coupling, with no atom moved.", "The crystal has an inversion, which with time reversal keeps every level twofold, so no band's spins are split.", "The remaining notes are on the crystal's structure and ground state.", "The gap of a halide in r²SCAN+rVV10 is typically 25 to 35% too narrow, by our tests."], "values": {"r²SCAN_gap_without_the_coupling_eV": 5.99, "r²SCAN_gap_with_the_coupling_eV": 5.95, "valence_top_at": "Γ", "conduction_bottom_at": "Γ", "valence_split_off_energy_eV": 0.13, "valence_spin_splitting_meV": 0, "valence_spin_splitting_coefficient_α_eV_Å": 0, "conduction_spin_splitting_meV": 0, "conduction_spin_splitting_coefficient_α_eV_Å": 0}, "structure": {"cell": {"a": 11.272}, "sites": [["Na", "24d", 0, 0.25, 0.25], ["Sr", "4a", 0, 0, 0], ["Cl", "8c", 0.25, 0.25, 0.25], ["Cl", "24e", 0.2511, 0, 0]], "relaxed_in": "r²SCAN+rVV10", "starting_structure": "a calculated one from the Alexandria database"}, "ground_state": {"method": "r²SCAN+rVV10", "program": "dft", "energy_above_hull_meV_per_atom": 44, "magnetic_order": "none"}, "notes_on_the_results": {"notes": ["Without the coupling, the valence edge at Γ is a threefold level. With it, the edge there is fourfold, counting spins, and a twofold level lies 129 meV lower, which is the split-off energy.", "Without the coupling, the conduction edge isn't a threefold level that lies clear of the other bands, so it gets no split-off energy."]}, "run_times": {"this_property": ["r²SCAN single point, 2 runs (15 atoms): 5 s (3×3×3 k-mesh) and 8 s (5×5×5 k-mesh) on 4 vCPUs (Intel Xeon).", "r²SCAN single point with band energies, 2 runs (15 atoms, 3×3×3 k-mesh): 6 s (bands at 2 k-points) and 9 s (bands at 20 k-points) on 4 vCPUs (Intel Xeon).", "r²SCAN+SOC single point with band energies (15 atoms, 3×3×3 k-mesh, with a search for the band edges over many further k-points): 9 s on 16 vCPUs (Intel Xeon).", "Together these used 4.3 vCPU-minutes."]}}